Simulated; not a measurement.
{"material": "HfO2 with uncompensated vacancies on 3.12% of the O sites, as a (001) film at -2% biaxial strain", "series": ["HfO2 with n uncompensated anion vacancies, in a cell of 32 formula units, as a (001) film at -2% strain: the number n changes", "Fluorite oxides with 2 uncompensated anion vacancies, in a cell of 32 formula units, as a (001) film at -2% strain: the host changes", "HfO2 with 2 uncompensated anion vacancies, in a cell of 32 formula units, as a (001) film: the strain changes"], "method": "Plane-wave PAW DFT in our DFT code, with static nuclei, in a neutral periodic cell of 32 formula units, Hf32O62. Structures were searched with the learned potential PET-MAD, which also proposed the steps, and relaxed on r²SCAN+rVV10's forces at the k-point (¼, ¼, ¼). Values in r²SCAN, PBEsol and LDA are each relaxed again in that functional, on its own lattice, and HSE06's are single points on the r²SCAN+rVV10 structures. Energies, gaps and charges are taken on four k-points that include Γ, after a search for lower electronic states, which also tries spin in the main method, and in the others if the gap is narrow. A gap is between the last filled and the first empty level there, a defect's included. The smooth cutoff is centred at 570 eV, or 510 eV in HSE06. The film is a bulk cell with no surfaces, whose plane is held at this strain from the same composition's stress-free polar phase (positive is tensile). It can stretch and shear out of that plane. The polar phase's long axis is a, its polar and spacer layers alternate along b, and its polar axis is c. Space groups are those of the pure oxides. Each phase was tested for a plateau by relaxing its atoms further, towards 0.001 eV/Å, and then its cell if they moved, and any fall of over 0.5 meV per formula unit was kept. Coordinations are Hoppe's effective ones, with their weighted bond lengths. Uncompensated vacancies were put in one at a time, and r²SCAN+rVV10 tried each on every distinct site of each stress-free phase. The search for the tetragonal phase leans against forms in which Hf and Zr lose their eighth bond, and of two searches for a sevenfold phase, one that keeps it whole is preferred to one that half collapses. Each rival phase is clamped to the same plane, in the lowest of the orientations that fit it best. The polar phase has the film's named orientation, and is listed again in its own lowest one, which is the fair match for its rivals. Lattices are in the first one's axes. The orientations that are tried follow the pure phase's shape and symmetry, so with dopants or vacancies an untried one can lie lower. The other methods keep the main one's orientations, which needn't be their lowest, as the functionals differ in how far they favour a denser one. A phase that wasn't found may last in an orientation that fits less well. Two cells' levels are lined up by the mean electrostatic potential at their O atoms. There is no vibrational, surface or interface energy.", "known_errors": ["The checks against measurements give mean differences, for r²SCAN+rVV10 unless another method is named. Our marks were set beforehand. A value's is in brackets, and changes between compositions or stresses have to be within 50% of their size, with 80% going the right way.", "The polar phase's lattice constants, against measured ones of HfO2 with Ce, Y or Zr and of ZrO2: 0.6% off on 16 values (mark 1%). This met our marks.", "The HSE06 gap, against a film of Hf0.5Zr0.5O2: 6% too high on 1 value (mark 10%). This met our marks.", "The tetragonal phase's energy over the monoclinic's at 0 K, against the heats of that change in hot HfO2 and ZrO2: 28% too high on 2 values (mark 30%); the change is 98% off. This missed our marks.", "Whether the dopants with which one lab found a high remanent polarisation (Y, La, Sr, Ba, Nd, Sm and Er) favour polar over monoclinic HfO2, at 6.25%, more than those with a low one (Al, Ga, In, Mg, Co and Ni): 42 of 42 pairs go the right way. This met our marks. The order within either group wasn't tested.", "Which way HfO2's phases move with more Y, Sr, Ba, Mg or Ce, against experiment: 5 of 6 go the right way. This met our marks. The wrong one is Mg's.", "Other dopants weren't checked, nor the effects of vacancies or strain.", "VASP's r²SCAN+rVV10 differs by 6% on 23 energies (of 36 meV per formula unit on average).", "In undoped crystals, on 33 energies (of 47 meV per formula unit on average), the differences from the RPA are 6% for r²SCAN+rVV10, 33% for r²SCAN, 13% for PBEsol, 35% for LDA and 50% for HSE06.", "A doped cell's stress-free phases are searched twice, the second time harder. So a lower form may remain.", "Another quasi-random arrangement of the dopants changed 84 energies between phases by 24% on average, and 28 meV per formula unit at most."], "energy_over_the_polar_phase_meV_per_formula_unit": {"monoclinic (P2₁/c)": {"r²SCAN+rVV10": -28.8, "r²SCAN": -45.0, "PBEsol": -43.6, "LDA": -34.1, "HSE06": -49.1, "methods_agree_on_the_sign": "yes"}, "antipolar orthorhombic (Pbca)": {"r²SCAN+rVV10": -45.9, "r²SCAN": -41.9, "PBEsol": -43.1, "LDA": -46.1, "HSE06": -52.3, "methods_agree_on_the_sign": "yes"}, "tetragonal (P4₂/nmc)": {"r²SCAN+rVV10": 66.4, "r²SCAN": 60.4, "PBEsol": 61.8, "LDA": 53.7, "HSE06": 53.4, "methods_agree_on_the_sign": "yes"}, "non-polar orthorhombic (Pbcn)": {"r²SCAN+rVV10": 56.2, "r²SCAN": 14.3, "PBEsol": 55.2, "LDA": 110.8, "HSE06": -17.5, "methods_agree_on_the_sign": "no"}, "best-oriented polar": {"r²SCAN+rVV10": -20.1, "r²SCAN": -19.8, "PBEsol": -19.3, "LDA": -19.9, "HSE06": -31.6, "methods_agree_on_the_sign": "yes"}}, "lowest_of_these": {"r²SCAN+rVV10": "antipolar", "r²SCAN": "monoclinic", "PBEsol": "monoclinic or antipolar (within 2 meV)", "LDA": "antipolar", "HSE06": "antipolar"}, "changes": {"from": "HfO2 with uncompensated vacancies on 3.12% of the O sites, as a (001) film at 0% biaxial strain", "the monoclinic (P2₁/c) phase's energy over that of the polar phase in the film's named orientation, in meV per formula unit": {"r²SCAN+rVV10": 1.4, "r²SCAN": -0.1, "PBEsol": 2.1, "LDA": 3.0, "HSE06": 0.6, "methods_agree_on_the_sign": "too close to tell"}, "the antipolar orthorhombic (Pbca) phase's energy over that of the polar phase in the film's named orientation, in meV per formula unit": {"r²SCAN+rVV10": -26.4, "r²SCAN": -26.0, "PBEsol": -25.3, "LDA": -26.0, "HSE06": -39.1, "methods_agree_on_the_sign": "yes"}, "the tetragonal (P4₂/nmc) phase's energy over that of the polar phase in the film's named orientation, in meV per formula unit": {"r²SCAN+rVV10": -12.0, "r²SCAN": -6.2, "PBEsol": -0.4, "LDA": -17.4, "HSE06": -19.7, "methods_agree_on_the_sign": "too close to tell", "note": "The other case's record lists a doubt on this."}, "the non-polar orthorhombic (Pbcn) phase's energy over that of the polar phase in the film's named orientation, in meV per formula unit": {"r²SCAN+rVV10": -53.8, "r²SCAN": -54.5, "PBEsol": -50.1, "LDA": -49.6, "HSE06": -54.2, "methods_agree_on_the_sign": "yes"}, "the best-oriented polar phase's energy over that of the polar phase in the film's named orientation, in meV per formula unit": {"r²SCAN+rVV10": -20.1, "r²SCAN": -19.8, "PBEsol": -19.3, "LDA": -19.9, "HSE06": -31.6, "methods_agree_on_the_sign": "yes"}, "the polar phase's gap, in eV": {"r²SCAN+rVV10": 0.07, "r²SCAN": 0.06, "PBEsol": 0.05, "LDA": 0.05, "HSE06": 0.08, "methods_agree_on_the_sign": "yes"}, "the polar phase's last filled and first empty levels, in eV": {"HSE06": [-0.07, 0.0]}}, "phases": {"polar orthorhombic (Pca2₁)": {"search": "PET-MAD relaxed 1 start, of which 1 kept this phase, and r²SCAN+rVV10 refined 2.", "r²SCAN+rVV10": {"a_b_c_A": [5.126, 4.915, 5.094], "volume_per_cation_site_A3": 32.08, "by_element": {"Hf": {"coordination": 6.6, "bond_A": 2.112, "bader_charge_e": 2.64}, "O": {"coordination": 3.4, "bond_A": 2.111, "bader_charge_e": -1.36}}, "mean_anion_shifts_from_fluorite_A": {"tetragonal_along_a": 0.35, "polar_along_c": 0.313, "antipolar_along_c": 0.312}, "mean_stress_in_the_plane_GPa": -10.3, "rms_shift_from_the_pure_phase_A": 0.06}, "r²SCAN": {"a_b_c_A": [5.14, 4.927, 5.109]}, "PBEsol": {"a_b_c_A": [5.123, 4.914, 5.094]}, "LDA": {"a_b_c_A": [5.079, 4.874, 5.051]}, "gap_eV": {"r²SCAN+rVV10": 1.66, "r²SCAN": 1.64, "PBEsol": 1.35, "LDA": 1.33, "HSE06": 2.25}, "lowest_sites_found": [{"what": "anion vacancy", "bonded_sites": ["Hf", "Hf", "Hf", "Hf"], "nearest_vacancy_A": 2.6}, {"what": "anion vacancy", "bonded_sites": ["Hf", "Hf", "Hf", "Hf"], "nearest_vacancy_A": 2.6}]}, "monoclinic (P2₁/c)": {"search": "PET-MAD relaxed 4 starts, of which 4 kept this phase, and r²SCAN+rVV10 refined 5.", "r²SCAN+rVV10": {"a_b_c_A": [5.126, 4.915, 5.319], "angles_deg": [98.1, 89.9, 90.0], "volume_per_cation_site_A3": 33.16, "by_element": {"Hf": {"coordination": 6.5, "bond_A": 2.106, "bader_charge_e": 2.63}, "O": {"coordination": 3.4, "bond_A": 2.106, "bader_charge_e": -1.36}}, "mean_stress_in_the_plane_GPa": -9.7}, "r²SCAN": {"a_b_c_A": [5.14, 4.927, 5.351], "angles_deg": [98.2, 89.9, 90.0]}, "PBEsol": {"a_b_c_A": [5.123, 4.914, 5.332], "angles_deg": [98.3, 89.9, 90.0]}, "LDA": {"a_b_c_A": [5.079, 4.874, 5.28], "angles_deg": [98.4, 89.9, 90.0]}, "gap_eV": {"r²SCAN+rVV10": 1.37, "r²SCAN": 1.36, "PBEsol": 0.94, "LDA": 0.83, "HSE06": 1.96}, "last_filled_and_first_empty_levels'_shifts_from_the_polar_phase_eV": {"HSE06": [0.45, 0.16]}, "lowest_sites_found": [{"what": "anion vacancy", "bonded_sites": ["Hf", "Hf", "Hf", "Hf"], "nearest_vacancy_A": 4.2}, {"what": "anion vacancy", "bonded_sites": ["Hf", "Hf", "Hf"], "nearest_vacancy_A": 4.2}]}, "antipolar orthorhombic (Pbca)": {"search": "PET-MAD relaxed 2 starts, of which 2 kept this phase, and r²SCAN+rVV10 refined 2.", "r²SCAN+rVV10": {"a_b_c_A": [5.126, 4.915, 5.22], "volume_per_cation_site_A3": 32.87, "by_element": {"Hf": {"coordination": 6.6, "bond_A": 2.132, "bader_charge_e": 2.65}, "O": {"coordination": 3.4, "bond_A": 2.13, "bader_charge_e": -1.37}}, "mean_stress_in_the_plane_GPa": 1.2}, "r²SCAN": {"a_b_c_A": [5.14, 4.927, 5.232]}, "PBEsol": {"a_b_c_A": [5.123, 4.914, 5.219]}, "LDA": {"a_b_c_A": [5.079, 4.874, 5.176]}, "gap_eV": {"r²SCAN+rVV10": 1.68, "r²SCAN": 1.66, "PBEsol": 1.36, "LDA": 1.3, "HSE06": 2.28}, "last_filled_and_first_empty_levels'_shifts_from_the_polar_phase_eV": {"HSE06": [0.02, 0.05]}, "lowest_sites_found": [{"what": "anion vacancy", "bonded_sites": ["Hf", "Hf", "Hf", "Hf"], "nearest_vacancy_A": 2.6}, {"what": "anion vacancy", "bonded_sites": ["Hf", "Hf", "Hf", "Hf"], "nearest_vacancy_A": 2.6}]}, "tetragonal (P4₂/nmc)": {"search": "PET-MAD relaxed 2 starts, of which 2 kept this phase, and r²SCAN+rVV10 refined 3.", "r²SCAN+rVV10": {"a_b_c_A": [5.126, 4.915, 5.187], "volume_per_cation_site_A3": 32.66, "by_element": {"Hf": {"coordination": 6.4, "bond_A": 2.132, "bader_charge_e": 2.66}, "O": {"coordination": 3.3, "bond_A": 2.131, "bader_charge_e": -1.37}}, "mean_stress_in_the_plane_GPa": -2.3, "rms_shift_from_the_pure_phase_A": 0.06, "share_of_Hf_and_Zr_with_eight_bonds_of_those_that_vacancies_allow": 1}, "r²SCAN": {"a_b_c_A": [5.14, 4.927, 5.241], "angles_deg": [93.1, 90.2, 90.0]}, "PBEsol": {"a_b_c_A": [5.123, 4.914, 5.178]}, "LDA": {"a_b_c_A": [5.079, 4.874, 5.113]}, "gap_eV": {"r²SCAN+rVV10": 1.58, "r²SCAN": 1.64, "PBEsol": 1.25, "LDA": 1.14, "HSE06": 2.17}, "last_filled_and_first_empty_levels'_shifts_from_the_polar_phase_eV": {"HSE06": [0.36, 0.28]}, "lowest_sites_found": [{"what": "anion vacancy", "bonded_sites": ["Hf", "Hf", "Hf", "Hf"], "nearest_vacancy_A": 2.6}, {"what": "anion vacancy", "bonded_sites": ["Hf", "Hf", "Hf", "Hf"], "nearest_vacancy_A": 2.6}]}, "non-polar orthorhombic (Pbcn)": {"search": "PET-MAD relaxed 1 start, of which 1 kept this phase, and r²SCAN+rVV10 refined 2.", "r²SCAN+rVV10": {"a_b_c_A": [5.126, 4.915, 5.692], "volume_per_cation_site_A3": 35.84, "by_element": {"Hf": {"coordination": 5.6, "bond_A": 2.074, "bader_charge_e": 2.65}, "O": {"coordination": 2.9, "bond_A": 2.075, "bader_charge_e": -1.37}}, "mean_stress_in_the_plane_GPa": -2.3}, "r²SCAN": {"a_b_c_A": [5.14, 4.927, 5.722]}, "PBEsol": {"a_b_c_A": [5.123, 4.914, 5.698]}, "LDA": {"a_b_c_A": [5.079, 4.874, 5.619]}, "gap_eV": {"r²SCAN+rVV10": 1.43, "r²SCAN": 1.43, "PBEsol": 1.1, "LDA": 1.06, "HSE06": 1.99}, "last_filled_and_first_empty_levels'_shifts_from_the_polar_phase_eV": {"HSE06": [0.22, -0.04]}, "lowest_sites_found": [{"what": "anion vacancy", "bonded_sites": ["Hf", "Hf", "Hf"], "nearest_vacancy_A": 2.9}, {"what": "anion vacancy", "bonded_sites": ["Hf", "Hf", "Hf"], "nearest_vacancy_A": 2.9}]}, "best-oriented polar": {"search": "PET-MAD relaxed 2 starts, of which 2 kept this phase, and r²SCAN+rVV10 refined 3.", "r²SCAN+rVV10": {"a_b_c_A": [5.126, 4.915, 5.242], "volume_per_cation_site_A3": 33.01, "by_element": {"Hf": {"coordination": 6.5, "bond_A": 2.128, "bader_charge_e": 2.65}, "O": {"coordination": 3.4, "bond_A": 2.127, "bader_charge_e": -1.37}}, "mean_stress_in_the_plane_GPa": 0.2}, "r²SCAN": {"a_b_c_A": [5.14, 4.927, 5.257]}, "PBEsol": {"a_b_c_A": [5.123, 4.914, 5.239]}, "LDA": {"a_b_c_A": [5.079, 4.874, 5.192]}, "gap_eV": {"r²SCAN+rVV10": 1.58, "r²SCAN": 1.57, "PBEsol": 1.29, "LDA": 1.26, "HSE06": 2.16}, "last_filled_and_first_empty_levels'_shifts_from_the_polar_phase_eV": {"HSE06": [0.06, -0.03]}}}, "r²SCAN+rVV10_structure_of_the_polar_phase": {"cell_A": [[10.251, 0.0, 0.0], [0.0, 9.829, 0.0], [0.003, 0.002, 10.188]], "fractional_positions": {"Hf": "0.0197 0.0096 0.0015; 0.0179 0.0103 0.4984; 0.9819 0.2415 0.2510; 0.9828 0.2396 0.7503; 0.0170 0.5096 0.9990; 0.0166 0.5101 0.5008; 0.9836 0.7415 0.2498; 0.9835 0.7411 0.7506; 0.2356 0.0123 0.2442; 0.2325 0.0093 0.7502; 0.2661 0.2375 0.0042; 0.2680 0.2394 0.4976; 0.2334 0.5082 0.2500; 0.2330 0.5083 0.7504; 0.2672 0.7394 0.9984; 0.2663 0.7411 0.5003; 0.5129 0.0111 0.0035; 0.5170 0.0098 0.4991; 0.4847 0.2387 0.2468; 0.4824 0.2402 0.7513; 0.5167 0.5095 0.9997; 0.5162 0.5091 0.5001; 0.4828 0.7402 0.2502; 0.4834 0.7403 0.7498; 0.7337 0.0102 0.2507; 0.7324 0.0098 0.7513; 0.7671 0.2401 0.9994; 0.7662 0.2401 0.5007; 0.7325 0.5107 0.2501; 0.7334 0.5098 0.7502; 0.7666 0.7412 0.9995; 0.7667 0.7403 0.5006", "O": "0.1217 0.1485 0.3684; 0.1299 0.1489 0.6242; 0.1195 0.1496 0.8805; 0.0662 0.4090 0.1795; 0.1858 0.4130 0.4343; 0.0631 0.4135 0.6848; 0.1867 0.4135 0.9355; 0.1300 0.6484 0.1258; 0.1200 0.6471 0.3742; 0.1299 0.6481 0.6252; 0.1197 0.6468 0.8747; 0.0645 0.9176 0.1853; 0.1868 0.9147 0.4365; 0.0630 0.9149 0.6839; 0.1841 0.9094 0.9289; 0.3722 0.1010 0.3695; 0.3799 0.1014 0.6249; 0.3682 0.1003 0.8807; 0.3100 0.3280 0.1883; 0.4361 0.3358 0.4352; 0.3132 0.3353 0.6841; 0.4355 0.3353 0.9366; 0.3787 0.6003 0.1254; 0.3694 0.6023 0.3744; 0.3798 0.6020 0.6250; 0.3703 0.6014 0.8747; 0.3164 0.8404 0.1779; 0.4362 0.8360 0.4342; 0.3137 0.8369 0.6845; 0.4366 0.8363 0.9339; 0.6304 0.1476 0.1252; 0.6208 0.1485 0.3755; 0.6295 0.1481 0.6259; 0.6185 0.1476 0.8762; 0.5620 0.4154 0.1845; 0.6867 0.4142 0.4349; 0.5630 0.4129 0.6853; 0.6857 0.4133 0.9344; 0.6292 0.6500 0.1251; 0.6196 0.6484 0.3752; 0.6301 0.6471 0.6250; 0.6202 0.6482 0.8748; 0.5601 0.9177 0.1884; 0.6866 0.9137 0.4340; 0.5639 0.9130 0.6832; 0.6852 0.9153 0.9374; 0.8850 0.1053 0.1249; 0.8700 0.1020 0.3752; 0.8797 0.1015 0.6249; 0.8699 0.1018 0.8754; 0.8123 0.3373 0.1843; 0.9366 0.3362 0.4348; 0.8138 0.3362 0.6845; 0.9348 0.3375 0.9327; 0.8803 0.6024 0.1254; 0.8701 0.6027 0.3748; 0.8801 0.6025 0.6252; 0.8696 0.6024 0.8748; 0.8136 0.8377 0.1844; 0.9364 0.8367 0.4344; 0.8130 0.8361 0.6859; 0.9368 0.8358 0.9358"}}, "notes_on_the_results": {"doubts": ["Of the Hf and Zr that could have eight bonds in the tetragonal cell, fewer keep them in r²SCAN (33%) than in r²SCAN+rVV10 (100%). So that cell has distorted there, and part of the difference between the functionals is one of structure."]}, "run_times": ["one phase's search with PET-MAD, and its r²SCAN+rVV10 relaxations in our DFT code, 5 runs (96 atoms): 79 to 106 s each on 4 vCPUs (AMD EPYC).", "r²SCAN+rVV10 single points in our DFT code with a vacancy on each distinct site, and relaxations with steps from PET-MAD, 10 runs (94 to 95 atoms): 185 to 2,842 s each on 4 vCPUs (AMD EPYC).", "tighter r²SCAN+rVV10 relaxations of the phases in our DFT code, 7 runs (94 atoms): 70 to 177 s each on 8 vCPUs (AMD EPYC, Intel Xeon).", "one phase's r²SCAN+rVV10 relaxations in our DFT code as a clamped film, with starts and steps from PET-MAD, 6 runs (94 atoms): 413 to 1,854 s each on 8 vCPUs (Intel Xeon).", "r²SCAN+rVV10 single points in our DFT code, with a search for lower electronic states and Bader charges (94 atoms): 19,633 s on 8 vCPUs (Intel Xeon).", "the phases, bands and saddle relaxed again in r²SCAN, in our DFT code, with steps from PET-MAD (94 atoms): 3,691 s on 8 vCPUs (Intel Xeon).", "tighter r²SCAN relaxations of the phases in our DFT code (94 atoms): 673 s on 8 vCPUs (Intel Xeon).", "r²SCAN single points in our DFT code, with a search for lower electronic states (94 atoms): 1,118 s on 8 vCPUs (Intel Xeon).", "the phases, bands and saddle relaxed again in PBEsol, in our DFT code, with steps from PET-MAD (94 atoms): 2,331 s on 8 vCPUs (Intel Xeon).", "tighter PBEsol relaxations of the phases in our DFT code (94 atoms): 602 s on 8 vCPUs (Intel Xeon).", "PBEsol single points in our DFT code, with a search for lower electronic states (94 atoms): 301 s on 8 vCPUs (Intel Xeon).", "the phases, bands and saddle relaxed again in LDA, in our DFT code, with steps from PET-MAD (94 atoms): 4,536 s on 8 vCPUs (Intel Xeon).", "tighter LDA relaxations of the phases in our DFT code (94 atoms): 761 s on 8 vCPUs (Intel Xeon).", "LDA single points in our DFT code, with a search for lower electronic states (94 atoms): 240 s on 8 vCPUs (AMD EPYC).", "HSE06 single points in our DFT code, with a search for lower electronic states (94 atoms): 195 s on one H100."]}